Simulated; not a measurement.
{"formula": "Sc2Al", "space_group": "P6_3/mmc", "property": "relaxed structure and ground state", "method": {"name": "r²SCAN0", "program": "dft", "in_general": "The crystal is relaxed with density functional theory in a plane-wave PAW code, using r²SCAN0, a hybrid of r²SCAN with a quarter of exact exchange, with spin. DFT starts from a learned potential's guess (PET-MAD or PET-OMat) where that lies near the starting structure, and from the starting structure too where the guess goes far. A few collinear magnetic orders are tried wherever a moment survives, and the relaxation keeps the starting symmetry unless such an order lowers it. All this is at 0 K, for perfectly ordered crystals, without zero-point energy, spin–orbit coupling, a Hubbard U or long-range dispersion forces. Here r²SCAN relaxes each crystal first and searches its magnetic orders. r²SCAN0 then relaxes it again on a coarser k-mesh, and its energy is corrected to the usual mesh by the change that r²SCAN shows between the two. In HSE06, where we tested it, that leaves an error of about 2 meV per atom in an insulator, and up to 20 in a metal. Where both functionals give a crystal no moments and a gap of over 0.15 eV, and r²SCAN shows that the coarser mesh displaces its structure, that is corrected in the same way.", "caveats": ["In a magnetic alloy or element, r²SCAN0 has several states of the d orbitals, and one of lower symmetry may lie below this one. In our tests in HSE06 one did in four of eight such metals, by 0.04 to 0.21 eV per atom."]}, "notes": ["In a magnetic alloy or element, r²SCAN0 has several states of the d orbitals, and one of lower symmetry may lie below this one. In our tests in HSE06 one did in four of eight such metals, by 0.04 to 0.21 eV per atom.", "r²SCAN0 began from r²SCAN's result, and ran on a coarser k-mesh. Its energy is corrected to the usual mesh by the change that r²SCAN shows between the two, which in a metal leaves it uncertain by 5 to 20 meV per atom."], "values": {"volume_Å3_per_atom": 21.28, "density_g_per_cm3": 3.04, "formation_energy_eV_per_atom": -0.377, "band_gap_eV": 0.0, "magnetic_order": "ferromagnetic", "net_spin_moment_μB_per_formula_unit": 0.78, "largest_atomic_spin_moment_μB": 0.33}, "structure": {"cell": {"a": 4.892, "c": 6.16}, "sites": [["Sc", "2a", 0, 0, 0], ["Sc", "2c", "1/3", "2/3", 0.25], ["Al", "2d", "1/3", "2/3", 0.75]], "relaxed_in": "r²SCAN0", "starting_structure": "a calculated one from the Materials Project", "before_relaxation": {"space_group": "P6_3/mmc", "cell": {"a": 4.893, "c": 6.161}, "sites": [["Sc", "2a", 0, 0, 0], ["Sc", "2c", "1/3", "2/3", 0.25], ["Al", "2d", "1/3", "2/3", 0.75]]}}, "notes_on_the_results": {"notes": ["Relaxed Sc₂Al: space group P6_3/mmc, 6 atoms in the primitive cell, 21.28 Å³ per atom, 3.04 g/cm³", "Neighbours: Sc1 has 8 Sc (2 at 3.08 and 6 at 3.22 Å) and 6 Al at 3.22 Å. Sc2 has 5 Al (3 at 2.82 and 2 at 3.08 Å) and 6 Sc at 3.22 Å. Al has 11 Sc (3 at 2.82, 2 at 3.08 and 6 at 3.22 Å).", "Formation energy: −0.377 eV per atom, from hcp Sc (space group P6_3/mmc, ferromagnetic in the lowest state that our search found in r²SCAN0, unlike the real metal) and fcc Al (space group Fm-3m).", "Magnetism: ferromagnetic, with a net moment of 0.78 μB per formula unit (μ₀M = 0.142 T). The moments within atomic spheres, whose radii are about 0.4 of each atom's shortest bond and so grow with it, are Sc1 0.33, Sc2 0.17, Al −0.05 μB. This order is the lowest that a search in r²SCAN found from eight collinear starts. In r²SCAN itself, the state without moments lies 7.7 meV per Sc above parallel spins.", "r²SCAN had relaxed the crystal to 21.29 Å³ per atom.", "Band gap (r²SCAN0): none, so it is a metal."]}, "run_times": {"this_calculation": ["r²SCAN single point, 10 runs: from 5 s (6 atoms, 100 k-points, spin-polarised) to 41 s (12 atoms, 192 k-points, spin-polarised, light settings) on 4 vCPUs, summing to 2.4 min.", "r²SCAN single point, 2 runs (12 atoms, 192 k-points, spin-polarised, light settings): 7 to 11 s each on 16 vCPUs (AMD EPYC).", "r²SCAN relaxation (6 atoms, 384 k-points, spin-polarised, 4 steps): 9 s on 16 vCPUs (AMD EPYC).", "r²SCAN single point, 2 runs (6 atoms, 294 k-points, spin-polarised, light settings): 23 to 45 s each on 4 vCPUs (Intel Xeon).", "r²SCAN0 single point, 2 runs (6 atoms, 100 k-points): 27 s and 47 s (spin-polarised) on 16 vCPUs.", "r²SCAN0 relaxation (6 atoms, 100 k-points, spin-polarised, 4 steps): 2.3 min on 16 vCPUs (AMD EPYC).", "Together these used 78 vCPU-minutes."]}}